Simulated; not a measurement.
{"formula": "CsSrCrCl6", "space_group": "P312", "property": "effective masses", "method": {"name": "r²SCAN+U+rVV10 without spin–orbit coupling or phonons, as the bare bands' conductivity masses, averaged over each edge's carriers at 300 K", "program": "The DFT code and BoltzTraP2 26.3.1"}, "notes": ["A carrier's mass is the harmonic mean over directions.", "The distance to the next band is the least at one k-point, among the states within 0.1 eV of the edge.", "A density-of-states mass is that of one band with both spins which would hold as many carriers.", "The moments are held in their order, which a real crystal may have lost at 300 K. Another order, even of nearly the same energy, can halve or double a heavy mass.", "These masses can depend strongly on the U, and with the same U two codes differed by a quarter in one of our tests. Real carriers in such a crystal may hop as small polarons, which are left out.", "Coordinates of k are in the reciprocal axes of the conventional cell.", "The remaining notes are on the crystal's structure and ground state.", "In our tests on five chlorides and bromides, the gap in r²SCAN with a U was up to 1.5 eV too narrow.", "r²SCAN+U+rVV10 can choose the wrong magnetic order, or give one to a crystal that really has none."], "caution": "Some of these results are doubtful; see the notes after them.", "values": {"electron_mass_mₑ": 17, "electron_masses_by_direction_mₑ": {"in the ab plane": 19, "along c": 13}, "electron_density_of_states_mass_mₑ": 9.9, "effective_density_of_conduction_states_at_300_K_per_cm3": 7.8e+20, "conduction_bottom_at": "near k = (0.67, −0.33, 0.08)", "distance_to_the_next_conduction_band_of_its_spin_eV": 0.0, "distance_to_the_conduction_bottom_of_the_other_spin_eV": 1.35, "hole_mass_mₑ": 21, "hole_masses_by_direction_mₑ": {"in the ab plane": 23, "along c": 18}, "hole_density_of_states_mass_mₑ": 11, "effective_density_of_valence_states_at_300_K_per_cm3": 9.4e+20, "valence_top_at": "near k = (0.67, −0.33, 0.08)", "distance_to_the_next_valence_band_of_its_spin_eV": 0.0, "distance_to_the_valence_top_of_the_other_spin_eV": 0.19}, "structure": {"cell": {"a": 6.931, "c": 7.342}, "sites": [["Cs", "1a", 0, 0, 0], ["Sr", "1d", "1/3", "2/3", 0.5], ["Cr", "1f", "2/3", "1/3", 0.5], ["Cl", "6l", 0.3934, 0.0542, 0.6904]], "relaxed_in": "r²SCAN+U+rVV10 (U = 1 eV on Cr)", "starting_structure": "a calculated one from the Alexandria database"}, "ground_state": {"method": "r²SCAN+U+rVV10", "program": "dft", "energy_above_hull_meV_per_atom": 92, "magnetic_order": "ferromagnetic", "kind_of_order_is_decided_in_this_method": false}, "notes_on_the_results": {"notes": ["The remaining notes are on the crystal's structure and ground state.", "The magnetic order is undecided, since the lowest states are too close to rank with confidence.", "The gap depends on the order: in r²SCAN+U+rVV10 and on the same k-points, another state, with opposed spins and no net moment, has a gap that is 0.05 eV wider."], "on_the_method": {"known_error": "We have no test on magnets or on bands as narrow as its electrons' and holes', whose masses depend strongly on the functional and the U, and whose real carriers often hop as small polarons."}}, "run_times": {"this_property": ["r²SCAN+U+rVV10 single point with band energies, 5 runs (9 atoms, 150 k-points, spin-polarised): from 10 s (bands at 2 k-points) to 62 s (bands at 320 k-points) on 16 vCPUs (Intel Xeon), summing to 3.0 min.", "BoltzTraP2, band interpolation and Boltzmann transport (9 atoms, 15 bands, 130 irreducible k-points): 5 s on 4 vCPUs (Intel Xeon).", "Together these used 49 vCPU-minutes."]}}